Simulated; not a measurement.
{"material": "HfO2 with Ce on 12.5% of the cation sites, as a (111) film at +2% biaxial strain", "wanted": "its permittivity, stiffness and piezoelectric constants", "series": ["HfO2 with n Ce on cation sites, in a cell of 32 formula units, as a (111) film at +2% strain: the number n changes", "Fluorite oxides with 4 Ce on cation sites, in a cell of 32 formula units, as a (111) film at +2% strain: the host changes", "HfO2 with 4 X on cation sites, in a cell of 32 formula units, as a (111) film at +2% strain: the element X changes", "HfO2 with 4 Ce on cation sites, in a cell of 32 formula units, as a (111) film: the strain changes"], "method": "Plane-wave PAW DFT in our DFT code, at 0 K, in a neutral periodic cell of 32 formula units, Hf28Ce4O64, with a smooth cutoff centred at 570 eV (510 in HSE06). Structures were searched with the learned potential PET-MAD, and relaxed on the forces of r²SCAN+rVV10. The cations are in one fixed quasi-random arrangement. The search for the tetragonal phase leans against forms in which Hf and Zr lose their eighth bond, so such a form can lie lower. The film is a bulk cell with no surfaces, whose plane is held at this strain from the same composition's stress-free polar phase (positive is tensile). It can stretch and shear out of that plane. The other phases are clamped to that plane, each in the lowest of the orientations that fit it best. One that wasn't found may last in an orientation that fits less well. Values in r²SCAN, PBEsol and LDA are each relaxed again in that functional, on its own lattice. Gaps are between the last filled and the first empty level on four k-points that include Γ, after a search for lower electronic states, and HSE06's are on the r²SCAN+rVV10 structures. Optical permittivities and Born charges are by perturbation theory, on k-points that our DFT code refines. The ions' harmonic response, the stiffness and the Berry phases are by finite differences on the k-point (¼, ¼, ¼).", "definitions": "Permittivities are relative and at fixed strain, stiffnesses are at fixed field, and piezoelectric constants are the proper ones. All are those of one domain, with no part from moving walls, hopping defects or a change of phase. Axes 1, 2 and 3 are x, y and z, which lie along or near each cell's a, b and c. In the polar phase a is the long axis, and c points along the polarisation as counted from the fluorite structure. The tetragonal phase has a cell like the fluorite's, and its fourfold axis is that of its largest shift, which is usually a. d33f is along the normal of the film, with the plane across it clamped. A mean is a third of the trace. Stiffnesses are the slopes of the stress in the strained state, and C13 is that of σ3. The effective polar frequency is that at which one vibration with all the Born charges' strength would give the ions' part of the permittivity. The shifts are means along axis 3, for a field or a strain along it, and linearity is tested only there. Coordinations are Hoppe's effective ones.", "known_errors": ["Mean errors of r²SCAN+rVV10 against measurements at room temperature, with marks that were set beforehand: monoclinic and polar fluorites' static permittivity, 17% on 4 values (mark 25%); bulk yttria-stabilised zirconia's static permittivity, 21% on 4 values (mark 20%) and 44% on 1 change with doping, which misses; doped tetragonal and cubic films' static permittivity, 41% on 6 values (mark 25%), which misses; yttria-stabilised zirconia's optical permittivity, 9% on 1 value (mark 10%).", "For HfO2 and its alloys alone, the sizes were off by these amounts: static permittivity −31 to +145% (8 values).", "For ZrO2 and its alloys alone, the sizes were off by these amounts: static permittivity −11 to +27% (6 values); optical permittivity +9% (1 value).", "Laboratories differ by up to about half on these permittivities. Stiffnesses, piezoelectric constants, strained films and uncompensated vacancies weren't checked against measurements.", "Against denser k-meshes, in one or two doped cells, the semilocal permittivities, stiffnesses and e33 moved by 0.2% at most, and the shears' e by under 2%, but the one k-point splits tetragonal HfO2's two equal principal values by up to 6%.", "In 16 polar cells VASP, along our DFT code's patterns of shifts, differed on average by 2.9% in the ions' part of ε33, 3.7% in e33 and 0.6% in C33.", "In 3 doped hafnias, the standard deviation between two or three quasi-random arrangements was 0 to 2% in the monoclinic phase's mean static permittivity, 1 to 5% in the polar one's, 18 to 39% in the tetragonal one's and 7 to 43% in e33.", "In 5 doped zirconias, the standard deviation between two or three quasi-random arrangements was 0 to 1% in the monoclinic phase's mean static permittivity, 1 to 10% in the polar one's, 2 to 7% in the tetragonal one's and 3 to 32% in e33."], "doubts": ["Some of these results are doubtful; see the notes after them."], "phases": {"polar orthorhombic (Pca2₁)": {"mean_static_permittivity": {"r²SCAN+rVV10": 26.0, "r²SCAN": 27.4, "PBEsol": 27.8, "LDA": 26.0}, "static_permittivity_normal_to_the_film": {"r²SCAN+rVV10": 24.1, "r²SCAN": 25.1, "PBEsol": 25.6, "LDA": 24.2}, "static_permittivity_11_22_33": {"r²SCAN+rVV10": [22.1, 27.9, 28.1], "r²SCAN": [22.6, 29.5, 30.0], "PBEsol": [23.6, 30.2, 29.5], "LDA": [22.5, 28.2, 27.3]}, "mean_optical_permittivity": {"r²SCAN+rVV10": 5.02, "r²SCAN": 4.99, "PBEsol": 5.49, "LDA": 5.51}, "e33_C_per_m2": {"r²SCAN+rVV10": -1.54, "r²SCAN": -1.68, "PBEsol": -1.44, "LDA": -1.38}, "e31_C_per_m2": {"r²SCAN+rVV10": -2.46, "r²SCAN": -3.23, "PBEsol": -2.33, "LDA": -1.68}, "e32_C_per_m2": {"r²SCAN+rVV10": -1.58, "r²SCAN": -1.79, "PBEsol": -1.5, "LDA": -1.3}, "e15_C_per_m2": {"r²SCAN+rVV10": -0.39, "r²SCAN": -0.53, "PBEsol": -0.36, "LDA": -0.22}, "e24_C_per_m2": {"r²SCAN+rVV10": 0.6, "r²SCAN": 0.54, "PBEsol": 0.65, "LDA": 0.72}, "d33f_pm_per_V": {"r²SCAN+rVV10": -1.33, "r²SCAN": -1.85, "PBEsol": -1.02, "LDA": -0.52}, "C11_C22_C33_GPa": {"r²SCAN+rVV10": [294, 377, 371], "r²SCAN": [242, 368, 364], "PBEsol": [285, 362, 358], "LDA": [337, 385, 379]}, "C23_C13_C12_GPa": {"r²SCAN+rVV10": [122, 84, 112], "r²SCAN": [115, 61, 90], "PBEsol": [120, 86, 110], "LDA": [132, 110, 134]}, "C44_C55_C66_GPa": {"r²SCAN+rVV10": [84, 66, 105], "r²SCAN": [82, 54, 98], "PBEsol": [78, 61, 98], "LDA": [83, 73, 108]}, "gap_eV": {"r²SCAN+rVV10": 2.21, "r²SCAN": 2.18, "PBEsol": 1.94, "LDA": 1.99, "HSE06": 3.75}, "lattice_constants_A": {"r²SCAN+rVV10": [5.318, 5.118, 5.141], "r²SCAN": [5.337, 5.13, 5.155], "PBEsol": [5.31, 5.116, 5.136], "LDA": [5.259, 5.077, 5.095]}, "what_explains_them_in_r²SCAN+rVV10": {"angles_deg": [91.4, 91.4, 91.3], "volume_per_cation_site_A3": 34.95, "density_g_per_cm3": 9.773, "by_element": {"Ce": {"coordination": 6.7, "bond_A": 2.28, "bader_charge_e": 2.41, "mean_born_charge_e": 5.45, "shift_against_O_pm_per_MV_per_cm": 1.25, "shift_against_O_pm_per_percent_of_strain": -1.65}, "Hf": {"coordination": 6.6, "bond_A": 2.144, "bader_charge_e": 2.73, "mean_born_charge_e": 5.27, "shift_against_O_pm_per_MV_per_cm": 0.94, "shift_against_O_pm_per_percent_of_strain": -1.05}, "O": {"coordination": 3.3, "bond_A": 2.156, "bader_charge_e": -1.35, "mean_born_charge_e": -2.64}}, "mean_stress_in_the_plane_GPa": 6.7, "anions'_mean_polar_shift_A": 0.248, "effective_polar_frequency_per_cm": 272, "ions'_part_of_the_permittivity_33": {"linear": 23.2, "between fields of ±1 MV/cm": 23.2}, "with_the_ions_clamped": {"e33_C_per_m2": 0.6, "C33_GPa": 417}, "ions'_part_of_e33_C_per_m2": {"linear": -2.14, "between strains of ±0.5%": -2.14}}}, "tetragonal (P4₂/nmc)": {"orientation": "It has its fourfold axis at about 55° to the film's normal.", "mean_static_permittivity": {"r²SCAN+rVV10": 30.6, "r²SCAN": 32.3, "PBEsol": 33.3, "LDA": 32.3}, "static_permittivity_normal_to_the_film": {"r²SCAN+rVV10": 25.2, "r²SCAN": 25.9, "PBEsol": 27.1, "LDA": 27.0}, "static_permittivity's_principal_values": {"r²SCAN+rVV10": [22.7, 29.6, 39.5], "r²SCAN": [22.6, 30.7, 43.5], "PBEsol": [24.5, 32.0, 43.4], "LDA": [24.1, 31.8, 41.1]}, "mean_optical_permittivity": {"r²SCAN+rVV10": 5.03, "r²SCAN": 5.0, "PBEsol": 5.51, "LDA": 5.54}, "gap_eV": {"r²SCAN+rVV10": 2.3, "r²SCAN": 2.27, "PBEsol": 2.04, "LDA": 2.07, "HSE06": 3.8}, "lattice_constants_A": {"r²SCAN+rVV10": [5.246, 5.152, 5.125], "r²SCAN": [5.27, 5.164, 5.134], "PBEsol": [5.235, 5.15, 5.121], "LDA": [5.182, 5.109, 5.081]}, "share_of_Hf_and_Zr_with_eight_bonds_of_those_that_vacancies_allow": {"r²SCAN+rVV10": 0.25, "r²SCAN": 0.21, "PBEsol": 0.29, "LDA": 0.29}, "what_explains_them_in_r²SCAN+rVV10": {"angles_deg": [91.2, 92.4, 91.7], "volume_per_cation_site_A3": 34.57, "density_g_per_cm3": 9.88, "by_element": {"Ce": {"coordination": 7.4, "bond_A": 2.31, "bader_charge_e": 2.42, "mean_born_charge_e": 5.35, "shift_against_O_pm_per_MV_per_cm": 0.96}, "Hf": {"coordination": 6.5, "bond_A": 2.133, "bader_charge_e": 2.73, "mean_born_charge_e": 5.27, "shift_against_O_pm_per_MV_per_cm": 1.17}, "O": {"coordination": 3.3, "bond_A": 2.153, "bader_charge_e": -1.35, "mean_born_charge_e": -2.64}}, "mean_stress_in_the_plane_GPa": 3.5, "anions'_mean_tetragonal_shift_along_a_b_c_A": [0.28, 0.03, 0.05], "effective_polar_frequency_per_cm": 246, "ions'_part_of_the_permittivity_33": {"linear": 27.3, "between fields of ±1 MV/cm": 27.5}}}, "monoclinic (P2₁/c)": {"orientation": "It has its long axis (when stress-free) at about 55° to the film's normal, its twofold axis at about 55° to the film's normal and the normal within its obtuse angle.", "mean_static_permittivity": {"r²SCAN+rVV10": 20.7, "r²SCAN": 21.1, "PBEsol": 21.6, "LDA": 20.7}, "static_permittivity_normal_to_the_film": {"r²SCAN+rVV10": 21.7, "r²SCAN": 22.0, "PBEsol": 22.5, "LDA": 21.5}, "static_permittivity's_principal_values": {"r²SCAN+rVV10": [18.2, 21.3, 22.6], "r²SCAN": [18.2, 21.9, 23.1], "PBEsol": [18.7, 22.5, 23.7], "LDA": [18.1, 21.3, 22.6]}, "mean_optical_permittivity": {"r²SCAN+rVV10": 5.01, "r²SCAN": 4.97, "PBEsol": 5.46, "LDA": 5.5}, "gap_eV": {"r²SCAN+rVV10": 2.52, "r²SCAN": 2.48, "PBEsol": 2.23, "LDA": 2.26, "HSE06": 4.12}, "lattice_constants_A": {"r²SCAN+rVV10": [5.14, 5.343, 5.002], "r²SCAN": [5.164, 5.354, 5.016], "PBEsol": [5.137, 5.344, 4.996], "LDA": [5.085, 5.304, 4.956]}, "what_explains_them_in_r²SCAN+rVV10": {"angles_deg": [90.3, 95.1, 90.7], "volume_per_cation_site_A3": 34.21, "density_g_per_cm3": 9.984, "by_element": {"Ce": {"coordination": 6.6, "bond_A": 2.251, "bader_charge_e": 2.41, "mean_born_charge_e": 5.58, "shift_against_O_pm_per_MV_per_cm": 0.62}, "Hf": {"coordination": 6.7, "bond_A": 2.131, "bader_charge_e": 2.72, "mean_born_charge_e": 5.22, "shift_against_O_pm_per_MV_per_cm": 0.59}, "O": {"coordination": 3.3, "bond_A": 2.139, "bader_charge_e": -1.34, "mean_born_charge_e": -2.63}}, "mean_stress_in_the_plane_GPa": -1.7, "effective_polar_frequency_per_cm": 320, "ions'_part_of_the_permittivity_33": {"linear": 16.4, "between fields of ±1 MV/cm": 16.4}}}}, "changes": {"from": "HfO2 with Ce on 12.5% of the cation sites, as a (111) film at 0% biaxial strain", "the polar phase's static permittivity normal to the film": {"r²SCAN+rVV10": 0.6, "r²SCAN": 0.7, "PBEsol": 0.5, "LDA": 0.5, "methods_agree_on_the_sign": "yes"}, "the polar phase's e33, in C/m²": {"r²SCAN+rVV10": -0.03, "r²SCAN": -0.32, "PBEsol": -0.04, "LDA": 0.14, "methods_agree_on_the_sign": "no"}, "the polar phase's d33 with its plane clamped, in pm/V": {"r²SCAN+rVV10": 0.84, "r²SCAN": 0.7, "PBEsol": 1.01, "LDA": 1.05, "methods_agree_on_the_sign": "yes"}, "the tetragonal phase's static permittivity normal to the film, with its fourfold axis at about 55° to the film's normal": {"r²SCAN+rVV10": -1.1, "r²SCAN": -1.7, "PBEsol": -1.4, "LDA": 0.5, "methods_agree_on_the_sign": "no", "note": "In at least one method the other case's tetragonal cell is far from its pure phase."}}, "r²SCAN+rVV10_structure_of_the_polar_phase": {"cell_A": [[10.634, -0.113, -0.135], [-0.122, 10.235, -0.135], [-0.122, -0.113, 10.28]], "fractional_positions": {"Ce": "0.9898 0.9981 0.9959; 0.7608 0.5013 0.7471; 0.4890 0.4962 0.4958; 0.5073 0.2464 0.2402", "Hf": "0.9848 0.9896 0.5023; 0.0188 0.7545 0.7449; 0.0164 0.7548 0.2478; 0.9837 0.4898 0.0037; 0.9847 0.4888 0.4966; 0.0165 0.2624 0.7477; 0.0140 0.2590 0.2533; 0.7648 0.9944 0.7484; 0.7715 0.9915 0.2523; 0.7352 0.7607 0.0084; 0.7360 0.7620 0.4996; 0.7667 0.4909 0.2512; 0.7353 0.2602 0.9967; 0.7366 0.2503 0.4984; 0.4819 0.9887 0.0004; 0.4827 0.9842 0.5061; 0.5154 0.7627 0.7571; 0.5152 0.7611 0.2472; 0.4837 0.4945 0.9980; 0.5135 0.2519 0.7467; 0.2658 0.9934 0.7511; 0.2648 0.9902 0.2567; 0.2348 0.7550 0.9996; 0.2321 0.7578 0.5021; 0.2670 0.4923 0.7514; 0.2624 0.4972 0.2480; 0.2352 0.2644 0.0020; 0.2335 0.2554 0.5035", "O": "0.8569 0.8595 0.8738; 0.8866 0.8561 0.6262; 0.8631 0.8580 0.3773; 0.8825 0.8532 0.1316; 0.9378 0.5988 0.8305; 0.8249 0.5946 0.5590; 0.9336 0.5907 0.3199; 0.8180 0.5926 0.0724; 0.8706 0.3528 0.8783; 0.8900 0.3544 0.6200; 0.8643 0.3547 0.3738; 0.8861 0.3606 0.1280; 0.9288 0.0971 0.8097; 0.8182 0.0863 0.5682; 0.9365 0.0923 0.3268; 0.8183 0.1010 0.0827; 0.6117 0.8992 0.8801; 0.6341 0.8927 0.6284; 0.6117 0.8866 0.3816; 0.6355 0.8958 0.1301; 0.6755 0.6680 0.8377; 0.5856 0.6577 0.5958; 0.6770 0.6526 0.3293; 0.5692 0.6609 0.0765; 0.6053 0.3855 0.8770; 0.6360 0.3751 0.6238; 0.6264 0.3879 0.3717; 0.6374 0.3966 0.1185; 0.6837 0.1587 0.8185; 0.5687 0.1506 0.5736; 0.6838 0.1462 0.3281; 0.5765 0.1540 0.0585; 0.3627 0.8588 0.8777; 0.3853 0.8565 0.6299; 0.3597 0.8523 0.3783; 0.3870 0.8614 0.1276; 0.4342 0.5939 0.8251; 0.3165 0.5984 0.5798; 0.4270 0.5981 0.3119; 0.3176 0.5960 0.0698; 0.3600 0.3597 0.8745; 0.3800 0.3503 0.6287; 0.3517 0.3619 0.3732; 0.3793 0.3698 0.1191; 0.4294 0.0927 0.8280; 0.3176 0.0905 0.5789; 0.4291 0.0801 0.3367; 0.3272 0.1044 0.0883; 0.1199 0.8844 0.8688; 0.1354 0.8929 0.6234; 0.1117 0.8911 0.3762; 0.1433 0.8865 0.1287; 0.1833 0.6547 0.8222; 0.0696 0.6563 0.5735; 0.1788 0.6559 0.3265; 0.0697 0.6586 0.0743; 0.1153 0.3934 0.8769; 0.1356 0.3933 0.6258; 0.1116 0.3909 0.3766; 0.1329 0.3997 0.1250; 0.1769 0.1510 0.8339; 0.0711 0.1568 0.5765; 0.1822 0.1550 0.3279; 0.0768 0.1695 0.0832"}}, "notes_on_the_results": {"doubts": ["In every method the tetragonal cell has distorted with the cell's own period, and only 21 to 29% of the Hf and Zr that could have eight bonds keep them. That can halve its permittivity."]}, "run_times": ["one phase's search with PET-MAD, and its r²SCAN+rVV10 relaxations in our DFT code, 3 runs (96 atoms): 243 to 681 s each on 4 vCPUs (AMD EPYC).", "one phase's search with PET-MAD, and its r²SCAN+rVV10 relaxations in our DFT code, 3 runs (96 atoms): 189 to 419 s each on 8 vCPUs (AMD EPYC).", "one phase's r²SCAN+rVV10 relaxations in our DFT code as a clamped film, with starts and steps from PET-MAD, 3 runs (96 atoms): 230 to 1,553 s each on 8 vCPUs (Intel Xeon).", "r²SCAN+rVV10 relaxations and responses to fields and strains, for 3 phases, in our DFT code (96 atoms): 5,999 s on 16 vCPUs (Intel Xeon).", "the phases relaxed again in r²SCAN, in our DFT code, with steps from PET-MAD (96 atoms): 382 s on 8 vCPUs (Intel Xeon).", "r²SCAN relaxations and responses to fields and strains, for 3 phases, in our DFT code (96 atoms): 2,068 s on 16 vCPUs (AMD EPYC).", "the phases relaxed again in PBEsol, in our DFT code, with steps from PET-MAD (96 atoms): 180 s on 8 vCPUs (Intel Xeon).", "PBEsol relaxations and responses to fields and strains, for 3 phases, in our DFT code (96 atoms): 3,311 s on 16 vCPUs (Intel Xeon).", "the phases relaxed again in LDA, in our DFT code, with steps from PET-MAD (96 atoms): 403 s on 8 vCPUs (Intel Xeon).", "LDA relaxations and responses to fields and strains, for 3 phases, in our DFT code (96 atoms): 2,895 s on 16 vCPUs (AMD EPYC).", "HSE06 single points in our DFT code, with a search for lower electronic states (96 atoms): 45 s on one H100."]}